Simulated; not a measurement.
{"formula": "V4Ru3Ir", "space_group": "Pmmm", "property": "orbital make-up of the electronic states", "method": {"name": "r²SCAN, with Löwdin's projections of the states", "program": "our DFT code", "known_error": "In our tests on 61 crystals, our DFT code and VASP agreed within 0.05 eV on a centre and 1 point on a share nine times in ten, but another choice of orbitals often changes a share by 10 to 60% of itself, and typically moves a centre by 0.1 eV, or by 0.3 for an early metal's d and 0.7 for a metal's p."}, "notes": ["Our DFT code projects the states on free atoms' orbitals, made orthogonal by Löwdin's method, and our own script averages over energy, so counts and shares are approximate.", "A shell's centre is the mean energy of the middle 80% of its filled states, over all its element's atoms, and its marks are the means around their 10% and 90% points. Its count includes its share of the bonds, so a formally empty shell has one too.", "Energies are from the Fermi level, and states are counted down to −12 eV, or −17 for V 3d. A shell may have gaps between its marks, so its centre is a mean and needn't be a level. Weight in a distant band can pull a mark far out, and the centre too.", "Densities of states are of both spins, and are converged to about 5%, except beside narrow peaks and in dips. Those at the Fermi level are averaged over about 0.1 eV, so beside a steep edge they take in its tail.", "The rest of the states lies in shells that aren't named, such as most elements' outer s, or in no orbital, as between the atoms. Most metals' empty p shells aren't projected on, so their neighbours' counts and shares take in part of that weight.", "These states are calculated without spin–orbit coupling, which would split Ir 5d.", "The remaining notes are on the crystal's structure and ground state.", "r²SCAN can give a metal moments that are too large, or that the real one lacks, and can choose the wrong order."], "structure": {"cell": {"a": 3.033, "b": 4.241, "c": 8.465}, "sites": [["V", "1a", 0, 0, 0], ["V", "1c", 0, 0, 0.5], ["V", "2r", 0, 0.5, 0.2461], ["Ru", "1f", 0.5, 0.5, 0], ["Ru", "2s", 0.5, 0, 0.251], ["Ir", "1h", 0.5, 0.5, 0.5]], "relaxed_in": "r²SCAN", "starting_structure": "a calculated one from the Alexandria database"}, "values": {"filled_shells": {"V 3d": {"electrons_per_atom": 3.8, "centre_eV": -2.66, "lower_mark_eV": -5.1, "upper_mark_eV": -0.3}, "Ru 4d": {"electrons_per_atom": 7.3, "centre_eV": -3.54, "lower_mark_eV": -5.3, "upper_mark_eV": -1.7}, "Ir 5d": {"electrons_per_atom": 7.9, "centre_eV": -4.13, "lower_mark_eV": -5.7, "upper_mark_eV": -1.8}}, "states_at_the_fermi_level_per_eV_per_atom": 1.08, "mean_states_per_eV_per_atom_in_ranges_from_the_fermi_level": {"−1.5 to 0 eV": 0.6, "−0.3 to 0 eV": 0.95, "0 to 0.3 eV": 1.04, "0 to 1.5 eV": 1.77}, "shares_at_the_fermi_level_percent": {"V 3d": 63, "Ru 4d": 24, "Ir 5d": 9, "the rest": 4}, "states_at_the_fermi_level_per_eV_per_atom_of_its_element": {"V 3d": 1.36, "Ru 4d": 0.7, "Ir 5d": 0.78}}, "ground_state": {"method": "r²SCAN", "program": "our DFT code", "energy_above_hull_meV_per_atom": 76, "magnetic_order": "ferromagnetic"}, "notes_on_the_results": {"notes": ["Within 1.5 eV of the Fermi level the density of states, per eV and atom and averaged over about 0.1 eV, is highest (2.35) at +0.85 eV. Within 1.5 eV of the Fermi level it is lowest (0.29) at −1.05 eV."]}, "run_times": {"this_property": ["Our DFT code, r²SCAN single point with density of states (8 atoms, 540 k-points, 2,816-point k-mesh for the density of states, spin-polarised): 83 s on 16 vCPUs (Intel Xeon)."]}}